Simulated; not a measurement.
{"formula": "Sc3Zr3RhTe2", "space_group": "P-62m", "property": "relaxed structure and formation energy", "method": {"name": "r²SCAN", "program": "dft", "known_error": "On compounds other than oxides and halides in our tests, it missed measured formation enthalpies by 0.06 eV per atom and volumes by 1.6% on average. Its competing phases and elements may have used any of our builds. Put on one zero, their energies agreed within 0.13 meV per atom in nine of ten, but about one magnetic run in fifty ended in another state."}, "notes": ["A learned potential took the relaxation's first steps, and DFT finished it. No distortion of lower symmetry was looked for, except any that an order of spins or orbitals brings, so the crystal may be unstable against one.", "The values with spin–orbit coupling rest on a further run, with no atom moved. All the others leave it out.", "The hull is built from a list of measured and predicted phases of these elements, in the same method. Most of those were relaxed by a learned potential and then loosely by DFT, which in a few left the potential's cell as it was.", "In our tests the cohesive energies of 22 transition metals missed by 0.4 eV per atom on average, and a compound carries its elements' errors in proportion.", "The states at the Fermi level are averaged over about 0.1 eV.", "Our list of phases has no other structure of this formula, so none was compared."], "structure": {"cell": {"a": 7.876, "c": 3.687}, "sites": [["Sc", "3f", 0.3998, 0, 0], ["Zr", "3g", 0.7544, 0, 0.5], ["Rh", "1a", 0, 0, 0], ["Te", "2d", "1/3", "2/3", 0.5]], "relaxed_in": "r²SCAN", "before_relaxation": {"source": "a calculated one from the Open Quantum Materials Database", "space_group": "P-62m", "cell": {"a": 7.883, "c": 3.665}, "sites": [["Sc", "3f", 0.3996, 0, 0], ["Zr", "3g", 0.751, 0, 0.5], ["Rh", "1a", 0, 0, 0], ["Te", "2d", "1/3", "2/3", 0.5]]}}, "values": {"formation_energy_eV_per_atom": -0.801, "energy_above_hull_meV_per_atom": 34, "cohesive_energy_eV_per_atom": 5.15, "band_gap_eV": 0.0, "states_at_fermi_level_per_eV_per_atom": 0.66, "unenhanced_sommerfeld_coefficient_mJ_per_K2_per_mol_of_atoms": 1.57, "density_g_per_cm3": 6.43, "volume_Å3_per_atom": 22.01, "magnetic_order": "none", "formation_energy_with_spin_orbit_eV_per_atom": -0.797, "band_gap_with_spin_orbit_eV": 0.0, "states_at_fermi_level_with_spin_orbit_per_eV_per_atom": 0.67, "dimensions_of_bonding": 3, "is_polar": false, "nearest_neighbours_Å": {"Zr–Rh": 2.67, "Sc–Te": 3.03, "Zr–Te": 3.03}, "neighbours": {"Sc": "4 Te at 3.03 Å, 1 Rh at 3.15 Å, 6 Zr (4 at 3.31 and 2 at 3.35 Å) and 2 Sc at 3.69 Å", "Zr": "2 Rh at 2.67 Å (87° apart), 2 Te at 3.03 Å, 6 Sc (4 at 3.31 and 2 at 3.35 Å) and 4 Zr (2 at 3.35 and 2 at 3.69 Å)", "Rh": "6 Zr at 2.67 Å and 3 Sc at 3.15 Å", "Te": "3 Zr at 3.03 Å and 6 Sc at 3.03 Å"}, "shortest_distances_of_other_pairs_Å": {"Rh–Rh": 3.69}, "lowest_mixture_of_other_formulas": [{"formula": "ScTe", "space_group": "P6_3/mmc", "share_of_atoms": 0.444, "formation_energy_eV_per_atom": -1.342, "structure_is_from": "the Materials Project"}, {"formula": "Zr", "share_of_atoms": 0.333}, {"formula": "ScRh", "space_group": "Pm-3m", "share_of_atoms": 0.222, "formation_energy_eV_per_atom": -1.075, "structure_is_from": "the Materials Project"}], "energy_above_that_mixture_meV_per_atom": 34}, "notes_on_the_results": {"notes": ["Through its 4 Te, Sc shares edges with 6 Sc, and corners with 8 Sc (Sc–Te–Sc 133°). That count leaves out Zr and Rh.", "The formation energy is relative to hcp Sc (ferromagnetic in r²SCAN, unlike the real metal; the moments lower that metal by about 40 meV per Sc atom), ω-Zr (lower in r²SCAN than its usual form), fcc Rh and trigonal Te.", "No lower state came from starting with parallel or opposed spins."]}, "run_times": {"relaxation_and_ground_state": ["The learned potential PET-MAD, first guess at the structure, which DFT may not use (9 atoms): 8 s on 4 vCPUs (AMD EPYC).", "r²SCAN single point, 8 runs (9 atoms): from 9 s (360 k-points, light settings) to 34 s (250 k-points, spin-polarised, light settings) on 4 vCPUs (AMD EPYC), summing to 2.5 min.", "r²SCAN single point, 4 runs (18 atoms, spin-polarised, light settings): from 15 s (5×5×5 k-mesh) to 44 s (180 k-points) on 16 vCPUs (AMD EPYC), summing to 2.2 min.", "r²SCAN relaxation (9 atoms, 250 k-points, 5 steps): 27 s on 4 vCPUs (AMD EPYC).", "r²SCAN single point with band energies (9 atoms, 275 k-points, bands at 132 k-points): 13 s on 16 vCPUs (AMD EPYC).", "r²SCAN single point with density of states (9 atoms, 128 k-points, 1,024-point k-mesh for the density of states): 23 s on 4 vCPUs (AMD EPYC).", "r²SCAN+SOC single point with density of states (9 atoms, 128 k-points, 1,024-point k-mesh for the density of states): 32 s on 16 vCPUs (AMD EPYC).", "Together these used 61 vCPU-minutes."]}}